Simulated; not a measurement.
{"formula": "FeAsS", "space_group": "P2_1/c", "property": "point defect", "of": {"defect": "P on S's site"}, "method": {"name": "HSE06 supercell at one k-point, with the atoms held where r²SCAN left them after a search in PBEsol, and corrected for its size", "program": "VASP 6.6.1, with our DFT code for the band gap and the permittivities, and pydefect 0.10.1 for the correction"}, "notes": ["Charges from +1 to −1 were calculated, in a supercell of 72 atoms whose images lie 10.7 Å apart. There, at one mean-value k-point, away from Γ, VASP relaxed eight defect structures with PBEsol, and then, with r²SCAN, the best at each charge that the defect held. A relaxation stops, often at its first step in the second functional, once it is predicted to gain under 4 meV more in the first or 8 meV in the second, and that gain is counted. One that runs out of steps may have up to 50 meV left. The size correction (after Kumagai and Oba) uses a static permittivity of 29 to 33 by axis.", "HSE06 may make the gap of a non-magnetic compound of Fe far too wide, as it does pyrite's by over 1 eV, so levels may lie nearer one edge or both than is given."], "caution": "Some of these results are doubtful; see the notes after them.", "structure": {"cell": {"a": 5.697, "b": 5.643, "c": 5.714, "beta": 111.72}, "sites": [["Fe", "4e", 0.2126, 0.0087, 0.2038], ["As", "4e", 0.3527, 0.6304, 0.1288], ["S", "4e", 0.1523, 0.1304, 0.8225]], "relaxed_in": "r²SCAN", "starting_structure": "a measured one from the Crystallography Open Database"}, "values": {"host_band_gap_eV": 1.28, "stable_charges": null, "transition_levels": null}, "ground_state": {"method": "r²SCAN", "program": "our DFT code", "energy_above_hull_meV_per_atom": 5, "magnetic_order": "none"}, "notes_on_the_results": {"notes": ["VASP then ran HSE06 on two of the defect's structures and on the perfect cell, with the atoms held. Those are the states that were stable in r²SCAN or might become so, and the hybrid hasn't tested any other charge. The valence-band top is the perfect cell's highest level, moved by r²SCAN's step from its k-point to the true top, and the gap of 1.3 eV is HSE06's by our DFT code.", "The defect seems to be neutral at every Fermi level, with no level found in the gap. No positive state was found to be stable in the gap. No negative state was found to be stable in the gap.", "Counting from the valence-band top, the study from r²SCAN's energies, in the same gap, has (0/−1) at 0.55 eV.", "At a charge of 0, with one unpaired electron, it has 3 Fe at 2.19 to 2.26 Å and 1 As at 2.33 Å, where S had 3 Fe at 2.17 to 2.21 Å and 1 As at 2.37 Å.", "At a charge of 0, HSE06 leaves a force of 1.3 eV/Å, net of any in the perfect cell, on an atom, so that state might gain up to some tenths of an eV by relaxing.", "At a charge of 0 the host's own atoms have taken moments in the hybrid, which the runs without spin lack. That can make it far too stable, so these levels and energies can't be trusted.", "In our runs such a defect very seldom keeps an odd electron at every Fermi level, so another stable charge and its level may well have been missed. Only the nearest neighbours are listed, so longer bonds may be left out.", "The remaining notes are on the crystal's structure and ground state.", "At its size, the gap in r²SCAN is typically 20 to 40% too narrow, by our tests, and can be under half the real one."], "on_the_method": {"known_error": "Only two deep acceptors' levels were checked, which were 0.06 and 0.13 eV deeper than measured."}}, "run_times": {"this_property": ["Our DFT code, r²SCAN single point (12 atoms, 48 k-points): 8 s on 4 vCPUs (AMD EPYC).", "Our DFT code, HSE06 single point with band energies (12 atoms, 96 k-points, bands at 7 k-points): 3.3 min on 16 vCPUs (AMD EPYC).", "Our DFT code, HSE06 single point (12 atoms, 96 k-points): 1.8 min on 16 vCPUs (AMD EPYC).", "Our DFT code, r²SCAN single point with band energies (12 atoms, 5×5×5 k-mesh, bands at 4 k-points): 16 s on 4 vCPUs (AMD EPYC).", "Our DFT code, r²SCAN DFPT Γ-point phonons, permittivity and Born charges with their ground state (12 atoms, 150 k-points, further k-points of its own for the field's response): 57 s on 16 vCPUs (AMD EPYC).", "pydefect, finite-size charge corrections, 8 runs: 2 to 3 s each on 4 vCPUs (AMD EPYC), summing to 21 s.", "Its runs, timed or not, include those on the perfect crystal, and the semilocal search for the defect's structures."]}}